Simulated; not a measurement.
{"formula": "NiCu3", "space_group": "C2/m", "property": "Bader charges", "method": {"name": "r²SCAN, with Bader's analysis of the density", "program": "our DFT code", "known_error": "In our tests on over 100 crystals, our DFT code's and VASP's mean charges of an element differed by 0.01 e in the median, and by about 0.3 e at most, in perchlorates, where our DFT code's match a calculation with all the electrons."}, "notes": ["A Bader charge is not an oxidation state: in a salt it's usually smaller, and in an alloy it also counts how the atoms share the space.", "Our own script averages the atoms' charges, and gives any maximum of the density on a bond between two like atoms of a non-metal or metalloid to those atoms.", "Electrons between the atoms, as in an electride, count as an atom's unless the density has a maximum there."], "values": {"mean_charges_e": {"Ni": -0.08, "Cu": 0.03}, "mean_basin_volumes_Å3": {"Ni": 11.3, "Cu": 11.1}}, "structure": {"cell": {"a": 8.308, "b": 2.51, "c": 4.335, "beta": 100.17}, "sites": [["Ni", "2a", 0, 0, 0], ["Cu", "2d", 0, 0.5, 0.5], ["Cu", "4i", 0.2516, 0, 0.7526]], "relaxed_in": "r²SCAN", "starting_structure": "a calculated one from the Alexandria database"}, "ground_state": {"method": "r²SCAN", "program": "our DFT code", "energy_above_hull_meV_per_atom": 26, "magnetic_order": "none"}, "run_times": {"this_property": ["Our DFT code, r²SCAN single point with Bader charges (4 atoms, 5,184 k-points): 18 s on 16 vCPUs (AMD EPYC)."]}}